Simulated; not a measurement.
{"film": "amorphous In–Ga–Zn oxide (In:Ga:Zn = 3:2:1)", "defect": "one added H", "method": "Plane-wave PAW DFT in VASP 6.6.1, with the potentials In_d, Ga_d_GW, Zn, O and H, at 450 eV, in a periodic amorphous cell of about 72 metal atoms, made self-consistent at the one k-point (¼, ¼, ¼). Each run begins with a rough one in PBEsol, which in a charged cell gives a BRMIX warning, as it starts from neutral atoms. Every run is a single point at a structure that r²SCAN relaxed in our DFT code, in a cell that a learned potential had quenched. A defect's structure is a minimum from a search about one site. It needn't be the lowest there, nor its charge the stable one. The cell has one defect for about 100 O, and a uniform background cancels any charge. Its O are matched to the perfect film's by the least movement, which also names any vacant site, and a distance from the defect is from the nearest of that site and its H. r²SCAN and LAK are meta-GGAs, and HSE06 is a screened hybrid. A shift is a core electron's binding energy, as XPS sees it, less its element's mean in the perfect cell. An initial-state shift has no hole, and is that of the depth of r²SCAN's 1s level, for the metals too. A shift with the hole comes from the cost in total energy of taking an electron from one atom's O 1s, In 3d, Ga 2p or Zn 2p shell and out of the cell, while the valence electrons relax, without spin, and the atoms and the other core electrons are held. That cost less the 1s level's depth is set against its mean over eight O, or two atoms of that metal, drawn at random from the perfect cell, and the difference is added to the initial-state shift. A defect's cell is aligned with the perfect one on the levels of the half of the atoms that lie furthest from the defect. The atoms described are any hydroxyl's O, the nearest metal to any H on metal and, where electrons are trapped, the nearby metal or pair of metals whose spheres gain most s electrons in r²SCAN. Beside an H, those must also match the metals that hold the electrons in our DFT code. If that leaves no O or no metal, the most changed one is added, which is that within 4 Å whose 1s level the defect moves most, up or down. In, Ga and Zn count as bonded to O within 2.65, 2.35 and 2.5 Å, and to H within 2.45, 2.2 and 2.25, and H to O within 1.3.", "film's_making": "The film is modelled by 8 cubic, periodic and stoichiometric cells of 174 atoms, with no surface and no hydrogen of their own. A learned potential cooled each from a melt, at 10 K/ps from 1,900 to 700 K, at no pressure. r²SCAN relaxed the cells to zero pressure, though a cube keeps a shear stress of about 1 GPa, and aged them: it put a vacancy (neutral, and +2) or a proton at each O, or a hydride beside each metal atom, relaxed, undid that and relaxed again, and kept any form that was over 0.04 eV lower with no O–O or metal–metal bond. A wider search can still find lower ones. A sputtered or ALD film isn't made so, and its structure may differ.", "known_errors": "An initial-state shift can have the wrong sign beside a defect: in our first 450 or so defects, r²SCAN's hole added 0.4 to 1.0 eV at a hydroxyl, and took 0.3 to 1.0 eV from a metal with trapped electrons, 0.2 ± 0.1 from a hydride's metal and 0.1 ± 0.2 from an O beside a vacancy. Beside a charged defect that was alone, with no free carriers, the shifts would be roughly 0.2 eV higher for each positive charge and lower for each negative one, which can be 100% of them, and that isn't added. The few drawn atoms leave the zero of the shifts with a hole unsure by about 0.04 eV, or 8% of a shift of 0.5 eV. In five defects' cells, a cutoff of 600 eV or four k-points moved r²SCAN's shifts by at most 0.01 eV, or 2% of their mean size. Between gases, such shifts were within about 5% of those of PySCF with all electrons, though each metal had only two or three gases. No larger cell was tried, and no second code has repeated a film.", "lab_check": "Against hydroxyls' measured O 1s shifts in eight crystalline hydroxides and oxyhydroxides, r²SCAN's were 14% (0.16 eV) off on average, mostly too small, which passes our bar of 25%. LAK's and HSE06's were 12% off. In amorphous InGaZnO₄, ZnGa₂O₄ and ZnAl₂O₄, seven separations of O 1s from a metal's line, less the same in that metal's own oxide, were 92% (0.23 eV) off in r²SCAN, which misses that bar, though the sources themselves scatter by 0.1 to 0.3 eV. The shifts of metal–metal bonds in GaSe and InSe had the right sign and were 33% too small, but are too few for a test. No shift at a vacancy or a hydride was checked.", "series": "XPS shifts: added H atoms in amorphous In–Ga–Zn oxide (In:Ga:Zn = 3:2:1)", "cell": {"name": "cell 8, site 85", "atoms_with_no_defect": "In36 Ga24 Zn12 O102", "side_Å": 13.08, "film's_density_g/cm³": 6.15}, "charge": "−1", "hydrogen_is": "H on metal", "atoms_within_4_Å_of_the_defect_or_described_below,_by_their_numbers_in_this_cell,_xyz_in_Å": "H 174: 0.00 0.00 0.00; In 20: 0.09 0.26 -1.73; Zn 71: -1.64 0.68 1.08; O 98: -0.85 2.35 0.44; O 149: -0.64 -2.60 -0.41; Ga 58: -0.38 -2.35 1.35; O 80: -1.15 -0.95 2.38; O 88: -2.83 -0.40 0.02; O 140: 1.31 -1.83 1.82; O 125: 1.34 -1.31 -2.47; Zn 70: -2.29 -1.87 -1.03; O 162: 3.10 -0.54 -0.17; O 135: -1.63 -0.58 -2.65; O 85: 1.86 1.34 -2.30; O 102: -0.74 2.06 -2.67; Ga 44: 2.66 -2.13 0.62; In 32: 0.99 2.99 1.52; Zn 64: 0.72 -3.02 -1.67; O 95: 2.58 2.36 0.39; Ga 51: -0.98 3.18 -1.21; In 19: 0.58 -0.54 3.54; O 155: 1.31 1.52 3.16; In 1: 3.22 -0.29 -2.34", "about_this_form": ["This form came from a search for H on metal, which usually isn't the lowest at this charge: in r²SCAN a hydroxyl beside a metal–metal bond is often lower."], "atoms": [{"line": "O 1s of atom 98", "is": "the most changed O within 4 Å", "neighbours_(and_how_many_O_each_metal_has)": "Ga at 1.85 Å (4 O), Zn at 1.95 Å (4 O), In at 2.23 Å (5 O)", "from_the_defect_Å": 2.53, "in_the_perfect_film": "Ga at 1.92 Å (4 O), Zn at 1.97 Å (4 O), In at 2.17 Å (6 O)", "moved_from_there_Å": 0.95, "initial-state_shift_in_r²SCAN_eV": -0.29, "of_which_the_change_from_the_perfect_film_eV": -0.64, "shift_with_the_hole_eV": {"r²SCAN": -0.38, "LAK": -0.37, "HSE06": -0.42}}, {"line": "In 3d of atom 20", "is": "the nearest metal to an H on metal", "neighbours": "O at 2.12, 2.14, 2.15 and 2.19 Å; H at 1.76 Å; nearest metal Ga at 3.15 Å", "from_the_defect_Å": 1.76, "in_the_perfect_film": "O at 2.10, 2.15, 2.15, 2.17, 2.36 and 2.36 Å; nearest metal Ga at 3.00 Å", "moved_from_there_Å": 0.12, "initial-state_shift_in_r²SCAN_eV": -0.21, "of_which_the_change_from_the_perfect_film_eV": -0.32, "shift_with_the_hole_eV": {"r²SCAN": -0.32, "LAK": -0.33, "HSE06": -0.34}}], "other_atoms_within_4_Å": {"columns": "the atom (and its neighbours), its distance from the defect in Å, its initial-state shift in r²SCAN, and the change in that from the perfect film, in eV", "rows": ["Zn 71 (4 O and 1 H, was 4 O) 2.08 0.14 -0.21", "O 149 (GaZn2, was InGaZn2) 2.71 -0.41 -0.61", "Ga 58 (4 O) 2.74 -0.27 -0.24", "O 80 (InGa2Zn) 2.81 0.59 -0.05", "O 88 (GaZn2) 2.86 -0.49 -0.03", "O 140 (InGa2) 2.90 -0.22 -0.03", "O 125 (In3Zn) 3.10 -0.38 -0.18", "Zn 70 (5 O) 3.13 -0.31 -0.09", "O 162 (In2Ga) 3.15 -0.58 -0.06", "O 135 (In3Zn) 3.16 -0.33 -0.08", "O 85 (In4) 3.24 -0.20 -0.12", "O 102 (In2Ga, was In3Ga) 3.45 -0.37 0.06", "Ga 44 (4 O) 3.46 -0.27 -0.04", "In 32 (5 O, was 4 O) 3.50 -0.31 -0.23", "Zn 64 (4 O) 3.52 -0.20 -0.27", "O 95 (In3) 3.52 -0.53 -0.17", "Ga 51 (4 O) 3.54 -0.19 -0.34", "In 19 (6 O) 3.63 -0.17 -0.06", "O 155 (In3Zn) 3.75 -0.16 -0.25", "In 1 (5 O, was 6 O) 3.99 -0.13 -0.15"]}, "initial-state_shifts_in_r²SCAN_of_the_cell's_102_O": {"mean_change_from_the_perfect_film_of_the_12_within_4_Å_eV": -0.18, "greatest_eV": {"here": 1.25, "at_the_same_sites_in_the_perfect_film": 1.36}, "number_over_+0.8_eV": {"here": 2, "at_the_same_sites_in_the_perfect_film": 2}}, "rough_addition_to_the_shifts_beside_the_defect_if_it_were_alone,_with_no_background_or_free_carriers,_as_a_point_charge_in_the_film's_calculated_static_permittivity_eV": -0.18, "mean_seconds_for_one_hole_on_16_vCPUs,_with_the_last_two_starting_from_r²SCAN's_orbitals": {"the start in PBEsol": 260, "r²SCAN": 404, "LAK": 561, "HSE06": 2851}, "run_times": ["r²SCAN ground state, with core levels and field gradients, in VASP, 2 runs (174 to 175 atoms): 655 to 703 s each on 16 vCPUs (Intel Xeon).", "single points with a core hole in r²SCAN, then LAK, then HSE06, in VASP, 2 runs (175 atoms): 3,813 to 4,343 s each on 16 vCPUs (Intel Xeon).", "LAK ground state, with core levels and field gradients, in VASP (175 atoms): 1,166 s on 16 vCPUs (AMD EPYC).", "HSE06 ground state, with core levels and field gradients, in VASP (175 atoms): 3,985 s on 16 vCPUs (AMD EPYC)."]}